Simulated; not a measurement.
{"formula": "Sr2MgBi2", "space_group": "Cmc2_1", "property": "spin–orbit splittings at the band edges", "method": {"name": "r²SCAN with spin–orbit coupling", "program": "dft", "known_error": "In our tests on 11 semiconductors with no atom heavier than tellurium, r²SCAN's split-off energies were typically 5% under the measured ones (in Carrier and Wei, arXiv:cond-mat/0403409), while its gaps are usually too narrow, and its spin splittings have had only one test against measurement (Sakano et al., arXiv:1205.3005)."}, "notes": ["The bands, and so the gap, were made self-consistent with spin–orbit coupling, with no atom moved.", "Coordinates of k are in the reciprocal axes of the conventional cell.", "The remaining notes are on the crystal's structure and ground state.", "The ground state's two gaps alone don't show whether spin–orbit coupling has inverted the bands.", "Without spin–orbit coupling, the gap in r²SCAN+rVV10 of a compound of Pb, Bi or Po can be far wider than the real one, as it is in PbTe and Bi₂Te₃.", "With spin–orbit coupling a gap in r²SCAN+rVV10 is usually too narrow, unless the bands are inverted, so it needn't be nearer the real one than the gap without."], "caution": "Some of these results are doubtful; see the notes after them.", "values": {"r²SCAN_gap_without_the_coupling_eV": 1.03, "r²SCAN_gap_with_the_coupling_eV": 0.54, "valence_top_at": "near k = (0.02, 0.06, 0)", "conduction_bottom_at": "near k = (0.01, 0.99, 0)", "valence_spin_splitting_meV": 56, "valence_spin_splitting_coefficient_α_eV_Å": 1.4, "conduction_spin_splitting_meV": 5, "conduction_spin_splitting_coefficient_α_eV_Å": 0.39}, "structure": {"cell": {"a": 4.862, "b": 18.159, "c": 7.985}, "sites": [["Sr", "4a", 0, 0.0268, 0], ["Sr", "4a", 0, 0.2021, 0.3256], ["Mg", "4a", 0, 0.4047, 0.158], ["Bi", "4a", 0, 0.1725, 0.7499], ["Bi", "4a", 0, 0.4345, 0.7861]], "relaxed_in": "r²SCAN+rVV10", "starting_structure": "a calculated one from the Open Quantum Materials Database"}, "ground_state": {"method": "r²SCAN+rVV10", "program": "dft", "energy_above_hull_meV_per_atom": 0, "magnetic_order": "none"}, "notes_on_the_results": {"notes": ["In so narrow a gap the coupling may have inverted the bands, which this calculation doesn't check.", "Without the coupling, the valence edge at Γ has three levels within 122 meV. With it, the second pair of levels there lies 36 meV lower than the first, and the third 861 meV lower. The closest fit to one threefold level has a split-off energy of 838 meV. That doesn't count as a value, since without the coupling another level lies 676 meV lower, and the coupling here may be strong enough to mingle the two.", "Without the coupling, the conduction edge isn't a threefold level that lies clear of the other bands, so it gets no split-off energy.", "Spins at the valence edge: the band's two branches lie 56 meV apart. The edge lies 0.035 Å⁻¹ from Γ, where time reversal makes them meet, and 13 meV higher than the band there. Near Γ they part by 2αk, with a linear coefficient α of 1.41 eV Å along [0 1 0], 0.27 along [1 0 0], and next to nothing at right angles to both. The edge's offset is partly in a direction with less splitting, and parts the levels only as 0.022 Å⁻¹ would at the largest α. The spins keep mostly to one axis, along [1 0 0]. Their component along it makes up 100% of their squared length, with each direction of k weighted by its splitting squared. But the spin–orbit field that splits the branches keeps less to one axis than the spins do, since they follow it more fully along some axes than along others. The field's share, which is the largest α² over the sum of α² along α's three principal axes, is 96%, and counts as the overall share. Rashba's pattern makes up 49% of the spins' squared length, with the same weights.", "Spins at the conduction edge: the band's two branches lie 5.3 meV apart. The edge lies 0.007 Å⁻¹ from the zone-boundary point k = (0, 1, 0), where time reversal makes them meet, and 1.3 meV lower than the band there. Near that point they part by 2αk, with a linear coefficient α of 0.39 eV Å along [1 0 0] and next to nothing across it. The spins keep mostly to one axis, along [0 1 0]. Their component along it makes up 100% of their squared length, with each direction of k weighted by its splitting squared. Rashba's pattern makes up 56% of the spins' squared length, with the same weights."]}, "run_times": {"this_property": ["r²SCAN single point, 2 runs (10 atoms): 15 s (36 k-points) and 31 s (144 k-points) on 4 vCPUs (AMD EPYC).", "r²SCAN single point with band energies, 2 runs (10 atoms, 36 k-points): 18 s (bands at 8 k-points) and 35 s (bands at 48 k-points) on 4 vCPUs (AMD EPYC).", "r²SCAN+SOC single point with band energies (10 atoms, 36 k-points, with a search for the band edges over many further k-points): 63 s on 16 vCPUs (AMD EPYC).", "Together these used 23 vCPU-minutes."]}}